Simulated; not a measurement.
{"formula": "C12H6O2S2", "space_group": "P2_1/c", "property": "effective masses", "method": {"name": "r²SCAN+rVV10 without spin–orbit coupling or phonons, as the bare bands' conductivity masses, averaged over each edge's carriers at 300 K", "program": "The DFT code and BoltzTraP2 26.3.1", "known_error": "We have no test on crystals of molecules or on bands as narrow as its electrons', whose masses depend strongly on the functional, and whose real carriers often hop as small polarons."}, "notes": ["A carrier's mass is the harmonic mean over directions.", "The distance to the next band is the least at one k-point, among the states within 0.1 eV of the edge.", "Values are capped at 50 mₑ. A heavier mass is only rough, and the interpolation's noise can make it far too light.", "Coordinates of k are in the reciprocal axes of the conventional cell."], "caution": "The crystal's structure or ground state is in some doubt; see the notes after the results.", "structure": {"cell": {"a": 12.887, "b": 3.797, "c": 10.56, "beta": 111.18}, "sites": [["C", "4e", 0.058, 0.0184, 0.0116], ["C", "4e", 0.1486, 0.5888, 0.6231], ["C", "4e", 0.2362, 0.1551, 0.9812], ["C", "4e", 0.2473, 0.5071, 0.6026], ["C", "4e", 0.3454, 0.2149, 0.9824], ["C", "4e", 0.4147, 0.0842, 0.1037], ["H", "4e", 0.1418, 0.7263, 0.7096], ["H", "4e", 0.3707, 0.1601, 0.4064], ["H", "4e", 0.5039, 0.0725, 0.1512], ["O", "4e", 0.3566, 0.5526, 0.6794], ["S", "4e", 0.0981, 0.2132, 0.8856]], "relaxed_in": "r²SCAN+rVV10", "starting_structure": "a measured one from the Crystallography Open Database"}, "values": {"electron_mass_mₑ": 11, "electron_masses_by_direction_mₑ": {"at 2° from c": 7.6, "along b": 10, "at 2° from the normal to the bc plane": 29}, "electron_density_of_states_mass_mₑ": 12, "effective_density_of_conduction_states_at_300_K_per_cm3": 1e+21, "conduction_bottom_at": "near k = (0.47, 0.43, 0.02)", "distance_to_the_next_conduction_band_eV": 0.0, "hole_mass_mₑ": 2.8, "hole_masses_by_direction_mₑ": {"along b": 1.4, "at 3° from a": 2.9, "at 3° from the normal to the ab plane": "over 50"}, "hole_density_of_states_mass_mₑ": 5.0, "effective_density_of_valence_states_at_300_K_per_cm3": 2.8e+20, "valence_top_at": "zone-boundary point k = (0.5, 0, 0)", "distance_to_the_next_valence_band_eV": 0.0}, "ground_state": {"method": "r²SCAN+rVV10", "program": "dft", "energy_above_hull_meV_per_atom": 330, "magnetic_order": "none"}, "notes_on_the_results": {"notes": ["Holes, whose edge lies at the zone-boundary point k = (0.5, 0, 0): 1.36 mₑ along b, 2.89 at 3° from a and 130 at 3° from the normal to the ab plane, with a harmonic mean of 2.75. Their density-of-states mass, with all bands and valleys, is 4.99 mₑ. At the edge's own wavevector, the next band lies 0.01 eV lower. Among the states within 0.1 eV of the edge, that vertical distance falls to zero.", "The remaining notes are on the crystal's structure and ground state.", "In our tests on crystals of molecules, so narrow a gap in r²SCAN+rVV10 was typically 25 to 40% narrower than HSE06's, which may itself be too narrow."]}, "run_times": {"this_property": ["r²SCAN+rVV10 single point with band energies, 6 runs (44 atoms, 18 k-points): from 6 s (bands at 1 k-point) to 40 s (bands at 256 k-points) on 16 vCPUs (AMD EPYC), summing to 2.7 min.", "BoltzTraP2, band interpolation and Boltzmann transport (44 atoms, 4 bands, 489 irreducible k-points): 4 s on 4 vCPUs (AMD EPYC).", "Together these used 44 vCPU-minutes."]}}